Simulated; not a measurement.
{"formula": "Sr2CuZn2P3", "space_group": "P6_3/mmc", "property": "electric field gradients and quadrupole couplings", "method": {"name": "r²SCAN", "program": "dft", "known_error": "In our tests on 74 crystals, 83 quadrupole couplings of various elements lay typically 10% from the measured ones, and within 25% four times in five, though small ones can be far off."}, "notes": ["The gradients are for atoms at rest. Vzz is the tensor's principal value of largest size. A coupling is the size of eQVzz/h, for the isotope's tabulated quadrupole moment Q (Stone, IAEA, INDC(NDS)-0833, 2021). A site's number counts its element's sites in the structure's order."], "caution": "The crystal's structure or ground state is in some doubt; see the notes after the results.", "values": {"sites": {"Sr": {"Vzz_1e21_V_per_m2": -2.18, "asymmetry": 0.0, "isotope": "87Sr", "quadrupole_coupling_size_MHz": 16.1, "highest_NQR_line_MHz": 2.68}, "Cu": {"Vzz_1e21_V_per_m2": 12.4, "asymmetry": 0.0, "Vzz_axis": "along c", "isotope": "63Cu", "quadrupole_coupling_size_MHz": 65.8, "highest_NQR_line_MHz": 32.9}, "Zn": {"Vzz_1e21_V_per_m2": 1.14, "asymmetry": 0.0, "isotope": "67Zn", "quadrupole_coupling_size_MHz": 3.35, "highest_NQR_line_MHz": 1.01}, "P1": {"Vzz_1e21_V_per_m2": -1.57, "asymmetry": 0.0}, "P2": {"Vzz_1e21_V_per_m2": -1.11, "asymmetry": 0.0}}}, "structure": {"cell": {"a": 4.092, "c": 22.682}, "sites": [["Sr", "4e", 0, 0, 0.1564], ["Cu", "2c", "1/3", "2/3", 0.25], ["Zn", "4f", "1/3", "2/3", 0.5405], ["P", "2d", "1/3", "2/3", 0.75], ["P", "4f", "1/3", "2/3", 0.0701]], "relaxed_in": "r²SCAN", "starting_structure": "a calculated one, made by putting other elements into a structure from the Materials Project or the Crystallography Open Database and relaxing it with the learned potential PET-OMat"}, "ground_state": {"method": "r²SCAN", "program": "dft", "energy_above_hull_meV_per_atom": 0, "magnetic_order": "none"}, "notes_on_the_results": {"notes": ["By Löwdin's projections, Cu's d orbitals hold 9.75 electrons, and dxy + dx²−y² − (dxz + dyz)/2 − dz² is −0.02, with z along the axis of Vzz. These counts move charge from anions to cations, so they compare only between sites with like neighbours, and to about 0.03 electron. A positive imbalance makes Vzz more positive, but uneven p orbitals, which aren't counted, often outweigh it.", "The remaining notes are on the crystal's structure and ground state.", "In r²SCAN, a gap as narrow as this crystal's is often half the real one, or less."]}, "run_times": {"this_property": ["r²SCAN single point with electric field gradients (16 atoms, 162 k-points): 21 s on 4 vCPUs (AMD EPYC).", "r²SCAN single point (16 atoms, 162 k-points): 31 s on 4 vCPUs (AMD EPYC).", "Together these used 3.5 vCPU-minutes."]}}